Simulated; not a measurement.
{"formula": "VO2", "space_group": "I4/m", "property": "band gap and magnetic moments under pressure", "method": {"name": "r²SCAN+U (U = 1 eV on V), from cells of slightly less and more volume with the shape and atoms relaxed, at 0 K", "program": "dft", "known_error": "In our tests of r²SCAN on nine mostly stiff crystals without moments, the gap's dE/d ln V was on average 1.0 eV from the measured one and its dE/dP 7 meV per GPa, though a soft crystal's error per GPa can be many times that, and those tests say nothing of a magnet's slopes."}, "notes": ["The remaining notes are on the crystal's structure and ground state.", "r²SCAN+U can choose the wrong magnetic order, or give one to a crystal that really has none.", "A U can give moments to a compound with one d electron that really has none, as it does the metal SrVO₃, and VO₂, whose ions really pair."], "caution": "Some of these results are doubtful; see the notes after them.", "structure": {"cell": {"a": 9.791, "c": 3.011}, "sites": [["V", "8h", 0.1509, 0.3306, 0], ["O", "8h", 0.1591, 0.7923, 0], ["O", "8h", 0.1665, 0.5294, 0]], "relaxed_in": "r²SCAN+U (U = 1 eV on V)", "starting_structure": "a calculated one from the Alexandria database"}, "values": {"gap_slope_with_pressure_meV_per_GPa": -4.0, "gap_slope_with_log_volume_eV": 0.59, "least_direct_gap_slope_with_log_volume_eV": -0.63, "log_moment_slope_with_log_volume": 0.47, "hydrostatic_bulk_modulus_GPa": 146}, "measured": ["Measured on VO2 (monoclinic M1, P21/c): bulk modulus 194 GPa (single crystal, 300 K, single-crystal XRD equation of state).", "Measured on VO2 (monoclinic M1, P21/c): bulk modulus 213 GPa (300 K, high-pressure powder XRD)."], "ground_state": {"method": "r²SCAN+U", "program": "dft", "energy_above_hull_meV_per_atom": 60, "band_gap_eV": 0.8, "magnetic_order": "ferromagnetic"}, "notes_on_the_results": {"notes": ["With 2% less and more volume (steps of 0.02 in ln V), and the shape and atoms relaxed, in the same magnetic order, the pressure changes by +3.04 and −2.80 GPa, which is a bulk modulus of 146 GPa. Each 1% of volume changes a by 0.40% and c by 0.21%.", "The r²SCAN+U gap changes by −12 meV when squeezed and by +12 meV when stretched, so dE/d ln V is 0.59 eV and dE/dP is −4.0 meV per GPa.", "The least direct gap changes by +13 meV when squeezed and by −12 meV when stretched, so its dE/d ln V is −0.63 eV and its dE/dP is 4.3 meV per GPa.", "The integral of the spin density's size, which is 0.41 μB per atom, changes by −0.91% when squeezed and by +0.98% when stretched, so d ln m/d ln V is 0.47. The net moment doesn't change.", "A slope of under 1 eV in the volume is within the method's error, so even its sign is unsure.", "The remaining notes are on the crystal's structure and ground state.", "The crystal lies 60 meV per atom above another structure of this formula, one from our own calculations in space group P2_1/c.", "Another structure of this formula, a measured one (COD 3000344) in space group P2_1/c, lies 51 meV per atom below the crystal.", "The gap depends on the magnetic order: on the k-points of the final runs in r²SCAN+U, an order with opposed spins at +7.9 meV per V has a gap about 0.4 eV wider than the given order's."]}, "run_times": {"this_property": ["r²SCAN+U relaxation in a fixed cell, 5 runs (12 atoms, 324 k-points, spin-polarised): from 9 s (1 step) to 25 s (5 steps) on 16 vCPUs (AMD EPYC), summing to 86 s.", "r²SCAN+U single point with band energies, 3 runs (12 atoms, 324 k-points, bands at 51 k-points, spin-polarised): 10 to 13 s each on 16 vCPUs (AMD EPYC), summing to 35 s.", "Together these used 32 vCPU-minutes."]}}